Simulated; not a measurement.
{"formula": "NbV2In", "space_group": "P4/mmm", "property": "magnetic ground state among collinear orders", "method": {"name": "r²SCAN", "program": "dft", "known_error": "On metals of V to Ni other than oxides and halides in our tests, it told rightly whether a magnet has a net moment or is an antiferromagnet in 82 of 96, made strong magnets' net moments 14% too large on average, and gave moments to 13 of 22 that have no magnetic order. Its competing phases and elements may have used any of our builds. Put on one zero, their energies agreed within 0.13 meV per atom in nine of ten, but about one magnetic run in fifty ended in another state."}, "notes": ["The moments are spins alone, and a site's is that within a sphere whose radius is about 0.4 of its atom's shortest bond.", "Plain r²SCAN's moments in the antiferromagnetic metals that we tested were about right where the measured ones are large, but 1 to 2 μB too high where those are about 2 μB or less. Plain r²SCAN also gives moments, small or large, to many metals that have no magnetic order.", "r²SCAN's large moments on V made several metals' volumes over 5% too large in our tests."], "caution": "Some of these results are doubtful; see the notes after them.", "structure": {"cell": {"a": 3.292, "c": 6.357}, "sites": [["Nb", "1a", 0, 0, 0], ["V", "2h", 0.5, 0.5, 0.2218], ["In", "1b", 0, 0, 0.5]], "relaxed_in": "r²SCAN", "starting_structure": "a calculated one from the Alexandria database"}, "values": {"magnetic_order": "antiferromagnetic", "kind_of_order_is_decided_in_this_method": true, "net_moment_μB_per_formula_unit": 0.0, "site_moments_μB": {"V": [1.99, -1.99]}, "list_of_orders": [{"order": "the ground state's order (spins opposed in all of the V–V pairs at 2.82 Å, all at 3.29 Å and all at 3.54 Å)", "energy_meV_per_magnetic_atom": -217}, {"order": "spins opposed in all of the V–V pairs at 2.82 Å, none at 3.29 Å and all at 3.54 Å (1.5 μB on V)", "energy_meV_per_magnetic_atom": -160}, {"order": "spins opposed in all of the V–V pairs at 2.82 Å, all at 3.29 Å and none at 3.54 Å", "energy_meV_per_magnetic_atom": -117}, {"order": "spins opposed in all of the V–V pairs at 2.82 Å, none at 3.29 Å and none at 3.54 Å (1.5 μB on V)", "energy_meV_per_magnetic_atom": -92}, {"order": "no moments", "energy_meV_per_magnetic_atom": 0}]}, "ground_state": {"method": "r²SCAN", "program": "dft", "energy_above_hull_meV_per_atom": 53}, "notes_on_the_results": {"notes": ["By their coarse meshes of k-points, the list's energies can be several meV off.", "The crystal lies 53 meV per atom above another structure of this formula, one from our own calculations in space group Fm-3m.", "Spins are opposed in all of the V–V pairs at 2.82 Å and in all at 3.29 Å. The spins form alternating (112) layers, 1.9 Å apart.", "This is the lowest state found from 22 collinear starts. The list's distances and energies, per V, are from rougher runs with fewer k-points, on one structure close to the final one. With the two compared states relaxed and with the full k-points, this state lies 178 meV per V below the state without moments. The list leaves out further states, from −3.1 up."]}}